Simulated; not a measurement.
{"formula": "SrIn2As2", "space_group": "P2_1/m", "property": "orbital make-up of the electronic states", "method": {"name": "r²SCAN+rVV10, with Löwdin's projections of the states", "program": "our DFT code", "known_error": "In our tests on 61 crystals, our DFT code and VASP agreed within 0.05 eV on a centre and 1 point on a share nine times in ten, but another choice of orbitals often changes a share by 10 to 60% of itself, and typically moves a centre by 0.1 eV, or by 0.3 for an early metal's d and 0.7 for a metal's p."}, "notes": ["Our DFT code projects the states on free atoms' orbitals, made orthogonal by Löwdin's method, and our own script averages over energy, so counts and shares are approximate.", "A shell's centre is the mean energy of the middle 80% of its filled states, over all its element's atoms, and its marks are the means around their 10% and 90% points. Its count includes its share of the bonds, so a formally empty shell has one too.", "Energies are from the valence-band top, and states are counted down to −17 eV. A shell may have gaps between its marks, so its centre is a mean and needn't be a level. Weight in a distant band can pull a mark far out, and the centre too.", "The shares of the highest filled and the lowest empty state are means over any states that are degenerate with them. Those within 0.3 eV can differ, since a flatter band nearby can outweigh that state.", "The rest of the states lies in shells that aren't named, such as most elements' outer s, or in no orbital, as between the atoms. Most metals' empty p shells aren't projected on, so their neighbours' counts and shares take in part of that weight.", "The empty d shell of Sr is projected on for the shares, and not for the counts.", "The d shell of Sr is wide enough to take in part of the neighbours' states, so its weight in the filled states can be too high.", "These states are calculated without spin–orbit coupling, which would split In 5p."], "caution": "The crystal's structure or ground state is in some doubt; see the notes after the results.", "structure": {"cell": {"a": 9.976, "b": 4.245, "c": 13.1, "beta": 93.92}, "sites": [["Sr", "2e", 0.0608, 0.25, 0.3453], ["Sr", "2e", 0.6455, 0.25, 0.9043], ["In", "2e", 0.0393, 0.25, 0.9049], ["In", "2e", 0.2599, 0.25, 0.787], ["In", "2e", 0.4605, 0.25, 0.3349], ["In", "2e", 0.6915, 0.25, 0.4648], ["As", "2e", 0.1296, 0.25, 0.1071], ["As", "2e", 0.1592, 0.25, 0.5899], ["As", "2e", 0.5844, 0.25, 0.1526], ["As", "2e", 0.7064, 0.25, 0.669]], "relaxed_in": "r²SCAN+rVV10", "starting_structure": "a guess, made by putting other elements into a known structure and scaling its cell"}, "values": {"filled_shells": {"In 5s": {"electrons_per_atom": 1.1, "centre_eV": -5.89, "lower_mark_eV": -10.3, "upper_mark_eV": -2.5}, "In 5p": {"electrons_per_atom": 1.8, "centre_eV": null, "lower_mark_eV": null, "upper_mark_eV": -1.2}, "As 4s": {"electrons_per_atom": 1.6, "centre_eV": -10.76, "lower_mark_eV": -11.9, "upper_mark_eV": -6.7}, "As 4p": {"electrons_per_atom": 4.1, "centre_eV": -2.7, "lower_mark_eV": -5.5, "upper_mark_eV": -1.1}}, "shares_within_0.3_eV_of_the_valence_band_top_percent": {"As 4p": 64, "In 5p": 17, "In 5s": 7, "Sr 4d": 6, "As 4s": 2, "the rest": 5}, "shares_within_0.3_eV_of_the_conduction_band_bottom_percent": {"In 5s": 28, "As 4s": 17, "In 5p": 17, "As 4p": 16, "Sr 4d": 9, "the rest": 12}, "shares_of_the_highest_filled_state_percent": {"As 4p": 67, "In 5p": 15, "In 5s": 8, "Sr 4d": 3, "As 4s": 2, "the rest": 6}, "shares_of_the_lowest_empty_state_percent": {"In 5s": 26, "As 4s": 21, "In 5p": 18, "As 4p": 13, "Sr 4d": 11, "the rest": 12}}, "ground_state": {"method": "r²SCAN+rVV10", "program": "our DFT code", "energy_above_hull_meV_per_atom": 41, "magnetic_order": "none"}, "notes_on_the_results": {"notes": ["Part of In 5p lies far down, among the s bands, which pull its lower mark down to −11.0 eV, and can pull its centre too, which comes out at −4.14 eV, so neither is given as a value.", "The remaining notes are on the crystal's structure and ground state.", "The crystal lies 41 meV per atom above another structure of this formula, one from the Materials Project in space group P6_3/mmc.", "In r²SCAN+rVV10, a gap as narrow as this crystal's is often half the real one, or less."]}, "run_times": {"this_property": ["Our DFT code, r²SCAN+rVV10 single point with density of states, 2 runs (20 atoms, 63 k-points, 390-point k-mesh for the density of states): 2.6 to 3.0 min each on 16 vCPUs (Intel Xeon).", "Of these, the runs added for the analysis of the shells (methods run: r²SCAN+rVV10) used 42 vCPU-minutes.", "Of these, the runs added for the analysis of the band edges (methods run: r²SCAN+rVV10) used 48 vCPU-minutes.", "A calculation may also rest on runs that weren't added for it."]}}